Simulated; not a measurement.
{"formula": "SnSe", "space_group": "Pnma", "property": "thermal expansion", "method": {"name": "the quasi-harmonic approximation to first order (Grüneisen's relation), by finite displacements in r²SCAN+rVV10", "program": "The DFT code for the forces and stresses, with our own scripts for the phonons and their sums", "known_error": "In our test of r²SCAN+rVV10 on four simple layered crystals whose results were settled, none of them a halide, a metal or a magnet, the mean coefficient was up to 15% from the measured one, and an axis's up to a third."}, "notes": ["Wavevectors q are in the reciprocal axes of the conventional cell.", "The values leave out spin–orbit coupling."], "caution": "The crystal's structure or ground state is in some doubt; see the notes after the results.", "values": {"mean_linear_expansion_at_300_K_1e-6_per_K": null}, "structure": {"cell": {"a": 11.528, "b": 4.121, "c": 4.577}, "sites": [["Sn", "4c", 0.1179, 0.25, 0.1162], ["Se", "4c", 0.3536, 0.25, 0.0145]], "relaxed_in": "r²SCAN+rVV10", "starting_structure": "a calculated one from the Materials Project"}, "ground_state": {"method": "r²SCAN+rVV10", "program": "dft", "energy_above_hull_meV_per_atom": 0, "magnetic_order": "none"}, "notes_on_the_results": {"notes": ["The expansion isn't settled, since no other superlattice bears this one out. The numbers that follow may be far off, and aren't counted as results. The phonons are frozen waves at the 9 distinct wavevectors of a superlattice 14.2 Å across, in supercells of up to 32 atoms, with the crystal pulled and pushed by up to 0.8%. The modes that bend and part the layers lie in a small part of the zone, so our own scripts interpolate the force constants to a dense mesh, leaving out the long-range field of any polar mode. A superlattice 8.2 Å across was passed over, since its interpolated modes dip too low. A superlattice 11.5 Å across was passed over, since its interpolated modes dip too low.", "At 300 K the mean linear coefficient is 11.5 × 10⁻⁶/K: 23.4 along a, 20.1 along b and −9.0 along c. The mean coefficient is 10.5 at 100 K, 11.3 at 200 K, 11.6 at 400 K, 11.6 at 500 K and 11.6 at 700 K. By 1000 K its length along an axis has changed by over 1.7%, beyond which this first-order theory isn't trusted. At face value, and if the crystal stays solid, it gives 11.6 at 1000 K, 11.6 at 1300 K and an average of 11.6 from 300 to 1000 K, which isn't counted as a result. The modes and the stiffness are kept as at 0 K, so above 300 K a real crystal's coefficient usually rises further than these do.", "At 300 K the coefficient is the mean Grüneisen parameter, 0.67, times the heat capacity, 1.48 J/(K cm³), over three times the bulk modulus, 28.6 GPa by Reuss's bound, all at the volume that zero-point motion gives at 0 K. The first two multiply to the thermal pressure coefficient, by which the pressure rises at fixed volume: 0.99 MPa/K. The full quasi-harmonic approximation, which lets the crystal soften as it swells, gives 12.9 × 10⁻⁶/K, and in insulators tends to overshoot. Here the full approximation takes each frequency as a straight line in the strain. In our test on seven cubic crystals, a fifth to a third of its rise over the first-order value came from that simplification.", "The lowest third of the modes, at 51 cm⁻¹ on average and with 71% of their kinetic energy on Sn, have a Grüneisen parameter of 1.21, and add 7.1 × 10⁻⁶/K to the mean coefficient. For the middle third (109 cm⁻¹, 54% on Se) those are 0.54 and 3.1, and for the highest (160 cm⁻¹, 67% on Se) 0.23 and 1.3. Each parameter may be off by 0.4 or more. Modes with a negative Grüneisen parameter cancel 2% of what the rest adds.", "If the cell were held, the thermal pressure would grow by 1.38 along a, 1.52 along b and 0.70 along c, in MPa/K. The compliances that turn that into strain, at the volume of 0 K, are S₁₁ = 21.0, S₂₂ = 20.9, S₃₃ = 51.1, S₁₂ = 1.32, S₁₃ = −11.0 and S₂₃ = −19.3 per TPa.", "Zero-point motion changes the static crystal's volume by +0.17%, and warming to 300 K by a further +0.89%, which makes 27.47 Å³ per atom. That takes the bulk modulus from the static crystal's 28.9 GPa to 26.7. The heat capacity at 300 K is 24.3 J/(K·mol of atoms) at constant volume, and 24.5 at constant pressure.", "The calculated modes' frequencies follow, in cm⁻¹ at the volume of 0 K, with each one's Grüneisen parameter under an even pressure in brackets. At Γ: 35 (1.66), 35 (2.57), 52 (−0.62), 54 (4.40), 58 (0.32), 61 (−0.75), 70 (0.87), 76 (−0.14), 77 (1.17), 117 (−0.88), 125 (−0.24), 134 (0.04), 136 (−0.64), 141 (0.39), 144 (−0.38), 150 (0.31), 151 (1.00), 151 (−0.44), 158 (−0.27), 159 (−0.06), 193 (0.06). At q = (0, 0, 1/4): 30 (1.88), 36 (1.70), 38 (2.29), 39 (3.04), 44 (2.44), 46 (2.54), 53 (0.17), 57 (1.01), 71 (0.86), 77 (1.43), 79 (0.82), 82 (1.60), 133 (0.08), 137 (0.31), 138 (−0.25), 139 (0.27), 143 (0.42), 145 (0.58), 152 (−0.13), 156 (0.74), 167 (−0.06), 168 (−0.13), 188 (0.11), 192 (0.15). At q = (0, 0, 1/2): 2 × 42 (2.18), 2 × 51 (1.19), 2 × 52 (2.29), 2 × 56 (2.24), 2 × 76 (1.67), 2 × 87 (1.95), 2 × 141 (0.16), 2 × 144 (0.45), 2 × 146 (0.50), 2 × 159 (0.37), 2 × 174 (0.06), 2 × 188 (0.12). At q = (1/2, 1/4, 0): 2 × 39 (1.88), 2 × 42 (1.03), 2 × 60 (0.55), 2 × 70 (0.20), 2 × 75 (1.44), 2 × 86 (0.79), 2 × 136 (0.12), 2 × 145 (0.10), 2 × 152 (0.73), 2 × 154 (0.13), 2 × 160 (0.00), 2 × 185 (0.30). At q = (1/2, 1/4, 1/4): 2 × 38 (1.25), 2 × 44 (1.72), 2 × 58 (0.57), 2 × 72 (0.29), 2 × 78 (1.15), 2 × 81 (1.46), 2 × 131 (−0.33), 2 × 141 (0.28), 2 × 149 (0.24), 2 × 152 (0.32), 2 × 164 (0.19), 2 × 178 (0.20). At q = (1/2, 1/4, 1/2): 2 × 41 (1.58), 2 × 46 (1.36), 2 × 59 (0.72), 2 × 66 (0.77), 2 × 76 (1.07), 2 × 77 (1.13), 2 × 137 (0.07), 2 × 142 (0.25), 2 × 145 (0.24), 2 × 152 (0.32), 2 × 164 (0.18), 2 × 172 (0.12). At q = (0, 1/2, 0): 2 × 50 (1.18), 2 × 52 (0.76), 2 × 70 (0.19), 2 × 72 (0.30), 2 × 88 (1.50), 2 × 95 (1.63), 2 × 143 (0.40), 2 × 146 (0.39), 2 × 152 (0.29), 2 × 160 (0.30), 2 × 170 (0.38), 2 × 172 (0.24). At q = (0, 1/2, 1/4): 2 × 49 (0.36), 2 × 52 (1.21), 2 × 64 (0.44), 2 × 67 (0.52), 2 × 85 (0.51), 2 × 89 (0.97), 2 × 139 (0.26), 2 × 142 (0.43), 2 × 144 (0.16), 2 × 154 (0.21), 2 × 158 (0.08), 2 × 170 (0.33). At q = (0, 1/2, 1/2): 2 × 49 (0.27), 2 × 52 (0.63), 2 × 60 (0.93), 2 × 62 (1.86), 2 × 79 (−0.58), 2 × 87 (0.16), 2 × 123 (−0.59), 2 × 128 (−0.31), 2 × 143 (0.21), 2 × 145 (0.15), 2 × 150 (0.20), 2 × 164 (0.31).", "In DFT the crystal has no imaginary mode at the wavevectors that were calculated for these numbers, at the volume that it has at rest. It is stable throughout the zone in the learned potentials PET-OMAD, PET-MAD and PET-OMat, on structures that the potentials relaxed and DFT didn't. Left out are defects, melting and other changes of phase, and any anharmonicity beyond the modes' shift with strain.", "A separate calculation of its harmonic spectrum, by frozen waves, found no imaginary mode at its own wavevectors.", "The remaining notes are on the crystal's structure and ground state.", "At its size, the gap in r²SCAN+rVV10 is typically 20 to 40% too narrow, by our tests, and can be under half the real one."]}, "run_times": {"this_property": ["The learned potential PET-OMAD, relaxation, and quasi-harmonic phonons in supercells (8-atom unit cell): 69 s on 4 vCPUs (Intel Xeon).", "The learned potential PET-MAD, relaxation, and quasi-harmonic phonons in supercells (8-atom unit cell): 76 s on 4 vCPUs (Intel Xeon).", "The learned potential PET-OMat, relaxation, and quasi-harmonic phonons in supercells (8-atom unit cell): 62 s on 4 vCPUs (Intel Xeon).", "r²SCAN+rVV10 single point, 72 runs (8 atoms, 100 k-points): 10 to 29 s each on 4 vCPUs (AMD EPYC), summing to 25 min.", "r²SCAN+rVV10 single point, 222 runs: from 11 s (16 atoms, 56 k-points) to 52 s (32 atoms, 36 k-points) on 16 vCPUs, summing to 2.0 h.", "Together these used 34 vCPU-hours."]}}